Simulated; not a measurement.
{"formula": "ZnIn3AsSe4", "space_group": "P1", "property": "Seebeck coefficient against doping and temperature", "of": {"carriers": "electrons"}, "method": {"name": "Boltzmann equation at a constant relaxation time, on r²SCAN's bands with spin–orbit coupling and without rVV10", "program": "The DFT code and BoltzTraP2 26.3.1", "known_error": "In our only tests with gaps over 1 eV in r²SCAN, on three oxides and TiCoSb, whose gaps reach 2.2 eV, it fell short of all 14 measured coefficients, typically by a third."}, "notes": ["BoltzTraP2 interpolated the bands from 513 k-points that symmetry leaves distinct, and misses further points near the edges by about 1 meV.", "Each mass is that of one parabolic band with as many electrons and the same conductivity or Seebeck coefficient.", "The values without an axis are for grains of all orientations side by side. In so low a symmetry the axes are the conductivity's principal ones, which are found anew at each doping and temperature.", "While one sign of carrier conducts, the coefficient depends on how the relaxation time changes with energy, and not on its length. The second set of values has scattering in proportion to the density of states, which in doped crystals missed measurements by more, nearly always falling short, and sometimes had the wrong sign.", "The highest power factor is sought among the dopings of 10¹⁷ to 10²¹ per cm³ that give the coefficient the carriers' own sign, and leave the Fermi level within 0.5 eV of the gap.", "Doping only moves the Fermi level in the static crystal's bands, which is crude at 10²¹ per cm³. Phonon drag and polarons are left out, and whether the crystal can be so doped or so heated isn't calculated.", "The remaining notes are on the crystal's structure and ground state.", "The gap in r²SCAN+rVV10 is typically 20 to 30% too narrow, by our tests."], "caution": "Some of these results are doubtful; see the notes after them.", "values": {"net_doping_per_cm3": [1e+18, 1e+19, 1e+20, 1e+21], "seebeck_coefficient_microvolt_per_K": {"300 K": [-230, -81, -23, null], "600 K": [-321, -145, -46, null], "900 K": [-379, -194, -70, null]}, "seebeck_coefficient_with_scattering_by_density_of_states_microvolt_per_K": {"300 K": [-178, -44, -2, null], "600 K": [-261, -91, -6, null], "900 K": [-313, -131, -13, null]}, "seebeck_coefficient_by_axis_microvolt_per_K": {"best conducting": {"300 K": [-230, -81, -23, null], "600 K": [-321, -145, -47, null], "900 K": [-379, -194, -71, null]}, "second": {"300 K": [-230, -81, -23, null], "600 K": [-321, -145, -47, null], "900 K": [-379, -194, -70, null]}, "third": {"300 K": [-229, -80, -23, null], "600 K": [-320, -145, -46, null], "900 K": [-378, -193, -69, null]}}, "conductivity_over_relaxation_time_1e18_per_ohm_m_s": {"300 K": [0.21, 1.9, 12, null], "600 K": [0.19, 1.8, 12, null], "900 K": [0.17, 1.6, 11, null]}, "conductivity_over_relaxation_time_by_axis_1e18_per_ohm_m_s": {"best conducting": {"300 K": [0.23, 2.0, 13, null], "600 K": [0.2, 1.9, 13, null], "900 K": [0.18, 1.7, 12, null]}, "second": {"300 K": [0.21, 1.8, 12, null], "600 K": [0.19, 1.7, 12, null], "900 K": [0.17, 1.6, 11, null]}, "third": {"300 K": [0.2, 1.8, 11, null], "600 K": [0.18, 1.7, 11, null], "900 K": [0.16, 1.5, 11, null]}}, "undoped_seebeck_coefficient_microvolt_per_K": {"600 K": -711, "900 K": -464}, "undoped_seebeck_coefficient_with_scattering_by_density_of_states_microvolt_per_K": {"600 K": -992, "900 K": -657}, "undoped_seebeck_coefficient_by_axis_microvolt_per_K": {"best conducting": {"600 K": -624, "900 K": -420}, "second": {"600 K": -749, "900 K": -482}, "third": {"600 K": -774, "900 K": -496}}, "undoped_conductivity_over_relaxation_time_1e18_per_ohm_m_s": {"600 K": 3.6e-05, "900 K": 0.0033}, "undoped_conductivity_over_relaxation_time_by_axis_1e18_per_ohm_m_s": {"best conducting": {"600 K": 4e-05, "900 K": 0.0036}, "second": {"600 K": 3.5e-05, "900 K": 0.0032}, "third": {"600 K": 3.4e-05, "900 K": 0.0031}}, "undoped_carriers_of_each_sign_per_cm3": {"600 K": 160000000000000.0, "900 K": 1.6e+16}, "fermi_level_above_the_conduction_band_bottom_eV": {"300 K": [0.01, 0.12, 0.45, null], "600 K": [-0.06, 0.1, 0.44, null], "900 K": [-0.15, 0.06, 0.43, null]}, "conductivity_mass_in_electron_masses": {"300 K": [0.13, 0.15, 0.24, null], "600 K": [0.15, 0.16, 0.24, null], "900 K": [0.16, 0.17, 0.25, null]}, "seebeck_mass_in_electron_masses": {"300 K": [0.12, 0.13, 0.17, null], "600 K": [0.13, 0.13, 0.17, null], "900 K": [0.14, 0.14, 0.17, null]}, "highest_power_factor_over_relaxation_time_1e10_W_per_m_K2_s": {"300 K": 1.4, "600 K": 3.7, "900 K": 6.6}, "doping_at_that_power_factor_per_cm3": {"300 K": 4e+18, "600 K": 1e+19, "900 K": 2e+19}, "seebeck_coefficient_at_that_power_factor_microvolt_per_K": {"300 K": -135, "600 K": -138, "900 K": -135}, "gap_of_these_bands_eV": 1.19}, "structure": {"cell": {"a": 5.804, "b": 7.1, "c": 7.135, "alpha": 80.23, "beta": 66.01, "gamma": 66.07}, "sites": [["Zn", "1a", 0, 0, 0], ["In", "1a", 0.4169, 0.3847, 0.8057], ["In", "1a", 0.6292, 0.5931, 0.1942], ["In", "1a", 0.823, 0.7948, 0.5971], ["As", "1a", 0.4395, 0.711, 0.9032], ["Se", "1a", 0.0752, 0.2676, 0.1227], ["Se", "1a", 0.2693, 0.462, 0.488], ["Se", "1a", 0.6455, 0.9208, 0.2978], ["Se", "1a", 0.9034, 0.0997, 0.6841]], "relaxed_in": "r²SCAN+rVV10", "starting_structure": "a calculated one from the Materials Project"}, "ground_state": {"method": "r²SCAN+rVV10", "program": "dft", "energy_above_hull_meV_per_atom": 6, "magnetic_order": "none"}, "notes_on_the_results": {"notes": ["The bands have a gap of 1.19 eV, against a gap of 1.28 eV without spin–orbit coupling.", "Within 0.3 eV of their bottom, the conduction bands have minima at Γ (one valley).", "The undoped values hang on the gap, and the coefficient above all on the assumption that electrons and holes have the same relaxation time. At 600 and 900 K they hold only for a perfect crystal, since a real one's defects can outnumber so few carriers. At 600 K the coefficient can be tens of μV/K off, since the sums count no state over 18 kT from the Fermi level. At 300 K the gap is too wide for the sums to give them.", "A null Seebeck coefficient at one doping is where the Fermi level would lie over 0.5 eV beyond the gap, which wasn't calculated."]}, "run_times": {"this_property": ["r²SCAN single point (9 atoms, 48 k-points): 21 s on 4 vCPUs (AMD EPYC).", "r²SCAN single point (9 atoms, 210 k-points): 20 s on 16 vCPUs (AMD EPYC).", "r²SCAN single point with band energies (9 atoms, 48 k-points, bands at 160 k-points): 19 s on 16 vCPUs (AMD EPYC).", "r²SCAN single point with band energies (9 atoms, 48 k-points, bands at 7 k-points): 21 s on 4 vCPUs (AMD EPYC).", "r²SCAN+SOC single point with band energies, 3 runs (9 atoms, 48 k-points): from 45 s (bands at 106 k-points) to 99 s (bands at 229 k-points) on 16 vCPUs, summing to 3.4 min.", "BoltzTraP2, band interpolation and Boltzmann transport (9 atoms, 10 bands, 513 irreducible k-points): 8 s on 4 vCPUs (AMD EPYC).", "BoltzTraP2, band interpolation and search for valleys (9 atoms, 10 bands, 513 irreducible k-points): 6 s on 4 vCPUs (AMD EPYC).", "Together these used 69 vCPU-minutes."]}}